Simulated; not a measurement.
{"formula": "Ga4SnSb2Se", "space_group": "I-42m", "property": "point defect", "of": {"defect": "N on Sn's site"}, "method": {"name": "DD-RSH-CAM supercell at one k-point, with the atoms held where r²SCAN+rVV10 left them after a search in PBEsol, and corrected for its size", "program": "VASP 6.6.1, with our DFT code for the band gap and the permittivities, and pydefect 0.10.1 for the correction", "known_error": "Seventeen donors' levels were 0.19 eV from measured ones on average, but the six deeper than 0.1 eV were 0.4 off and the worst 1.7."}, "notes": ["Those differ slightly, which adds to the error of any difference between the runs, and can by itself fail a check.", "Charges from +1 to −1 were calculated, in a supercell of 48 atoms whose images lie 11.3 Å apart. There, at one mean-value k-point, away from Γ, VASP relaxed eleven defect structures with PBEsol, and then, with r²SCAN+rVV10, the best at each charge that the defect held. A relaxation stops, often at its first step in the second functional, once it is predicted to gain under 4 meV more in the first or 8 meV in the second, and that gain is counted. One that runs out of steps may have up to 50 meV left. The size correction (after Kumagai and Oba) uses a static permittivity of 16.0 to 17.5 by axis, from our DFT code's perturbation theory with r²SCAN. That functional gives this crystal a direct gap of only 0.35 eV, so the permittivity is a rough one, from a coarse k-mesh that avoids the points of high symmetry.", "Only the nearest neighbours are listed, so longer bonds may be left out.", "The remaining notes are on the crystal's structure and ground state.", "The ground state's two gaps alone don't show whether spin–orbit coupling has inverted the bands.", "With spin–orbit coupling a gap in r²SCAN+rVV10 is usually too narrow, unless the bands are inverted, so it needn't be nearer the real one than the gap without."], "caution": "Some of these results are doubtful; see the notes after them.", "values": {"host_band_gap_eV": 0.75, "stable_charges": [1, 0, -1], "transition_levels": [{"charges": "+1/0", "above_valence_band_eV": 0.56, "below_conduction_band_eV": 0.18}, {"charges": "0/-1", "above_valence_band_eV": 0.74, "below_conduction_band_eV": 0.0}]}, "structure": {"cell": {"a": 6.032, "c": 12.081}, "sites": [["Ga", "8i", 0.2473, 0.2473, 0.3778], ["Sn", "2a", 0, 0, 0], ["Sb", "4d", 0, 0.5, 0.25], ["Se", "2b", 0, 0, 0.5]], "relaxed_in": "r²SCAN+rVV10", "starting_structure": "a calculated one from the Alexandria database"}, "ground_state": {"method": "r²SCAN+rVV10", "program": "our DFT code", "energy_above_hull_meV_per_atom": 47, "magnetic_order": "none"}, "notes_on_the_results": {"notes": ["VASP then ran DD-RSH-CAM on three of the defect's structures and on the perfect cell, with the atoms held. Those are the states that were stable in r²SCAN or might become so, and the hybrid hasn't tested any other charge. The valence-band top is the perfect cell's highest level, moved by r²SCAN's step from its k-point to the true top, and the gap of 0.7 eV is DD-RSH-CAM's by our DFT code. These values leave out spin–orbit coupling, which narrows the ground state's gap by 0.12 eV. DD-RSH-CAM's share of exact exchange falls from 100% at short range to 6% at long range, which is the inverse of the crystal's electronic permittivity, and is half way between at 0.4 Å.", "As the Fermi level rises through the gap, the defect's charge goes from +1 to 0, then −1. (+1/0) lies 0.56 eV above the valence-band top and 0.18 eV below the conduction-band bottom. (0/−1) lies 0.74 eV above the valence-band top and 0.00 eV below the conduction-band bottom.", "Counting from the valence-band top, the study from r²SCAN+rVV10's energies, in HSE06's gap of 0.7 eV, has (+1/−1) at 0.50 eV. That puts (+1/−1) 0.17 eV below HSE06's conduction-band bottom. Not all of that study's levels are settled.", "At a charge of +1, it has 4 Ga at 2.10 Å, where Sn had 4 Ga at 2.61 Å. At a charge of 0, with one unpaired electron and 36% of the atoms' spin on two Ga, one N and one Sn, it has 4 Ga at 2.09 Å, where Sn had 4 Ga at 2.61 Å. At a charge of −1, it has 4 Ga at 2.03 to 2.18 Å, where Sn had 4 Ga at 2.61 Å, and lies 0.3 Å off the site, and one Ga atom has moved 0.8 Å towards the defect's site.", "The charge 0 is stable by only 0.09 eV, which is within this method's error, so it may not be stable at all. The level (0/−1) lies so near the conduction-band bottom that the charge −1 may not be stable.", "The remaining notes are on the crystal's structure and ground state.", "In r²SCAN+rVV10, a gap as narrow as this crystal's is often half the real one, or less."]}, "run_times": {"this_property": ["Our DFT code, r²SCAN DFPT permittivity and Born charges with their ground state (8 atoms, 200 k-points, further k-points of its own for the field's response): 15 min on 4 vCPUs (AMD EPYC 7R43).", "Our DFT code, RPA@r²SCAN dielectric matrix at one q-point with its ground state (8 atoms, 4 k-points, 917 empty bands, 150 eV screening cutoff): 17 s on 16 vCPUs (AMD EPYC).", "Our DFT code, DD-RSH-CAM single point (8 atoms, 75 k-points): 34 s on 16 vCPUs (AMD EPYC).", "Our DFT code, DD-RSH-CAM's screened stand-in single point with band energies (8 atoms, 75 k-points, bands at 2 k-points): 46 s on 16 vCPUs (AMD EPYC).", "Our DFT code, r²SCAN single point, 2 runs (8 atoms): 7 s (75 k-points) and 12 s (200 k-points) on 4 vCPUs (AMD EPYC).", "Our DFT code, r²SCAN single point with band energies, 4 runs (8 atoms, 5×5×5 k-mesh): from 6 s (bands at 4 k-points) to 19 s (bands at 70 k-points) on 4 vCPUs, summing to 44 s.", "Our DFT code, HSE06 single point with band energies (8 atoms, 75 k-points, bands at 2 k-points): 41 s on 16 vCPUs (AMD EPYC).", "Our DFT code, r²SCAN DFPT permittivity and Born charges with their ground state (8 atoms, 75 k-points): 9.6 min on 4 vCPUs (AMD EPYC 9R45).", "Our DFT code, r²SCAN DFPT Γ-point phonons with their ground state (8 atoms, 75 k-points): 12 min on 16 vCPUs (AMD EPYC).", "pydefect, finite-size charge corrections, 12 runs: 2 to 4 s each on 4 vCPUs, summing to 32 s.", "Its runs, timed or not, include those on the perfect crystal, and the semilocal search for the defect's structures."]}}